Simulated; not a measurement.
{"formula": "CaHgF5", "space_group": "C2/c", "property": "band gap", "method": {"name": "HSE06, without phonons or spin–orbit coupling, but for the values that name the coupling", "program": "dft", "known_error": "We have no test on such magnets, and in our tests on 44 magnetic insulators of 3d metals HSE06 missed the measured gap by 0.7 eV on average."}, "notes": ["Whether the gap is direct is judged in the zone of the magnetic cell, which is twice as large as the crystal's primitive cell and folds its bands.", "That is with the moments along c, and is only an estimate, since a magnet's band edges may be other states in the two methods.", "The remaining notes are on the crystal's structure and ground state.", "r²SCAN can choose the wrong magnetic order, or give one to a crystal that really has none."], "structure": {"cell": {"a": 9.455, "b": 6.867, "c": 8.189, "beta": 115.65}, "sites": [["Ca", "4e", 0, 0.4644, 0.25], ["Hg", "4a", 0, 0, 0], ["F", "4e", 0, 0.1384, 0.25], ["F", "8f", 0.0059, 0.3167, 0.9663], ["F", "8f", 0.2382, 0.0124, 0.6243]], "relaxed_in": "r²SCAN", "starting_structure": "a calculated one from the Alexandria database"}, "values": {"band_gap_eV": 1.34, "gap_type": "indirect, but nearly direct", "least_direct_gap_eV": 1.37, "band_gap_with_spin_orbit_eV": 1.35, "sizes_of_the_largest_moments_within_atomic_spheres_μB": {"Hg": 0.37, "F": 0.17}}, "ground_state": {"method": "r²SCAN", "program": "dft", "energy_above_hull_meV_per_atom": 84, "band_gap_eV": 0.33, "band_gap_with_spin_orbit_eV": 0.35, "magnetic_order": "antiferromagnetic"}, "notes_on_the_results": {"notes": ["The gap with spin–orbit coupling is HSE06's, plus the 0.01 eV that the coupling adds to the gap in r²SCAN on this structure.", "The coupling changes the ground state's gap by at most a third, and on average narrows its direct gaps by under a third of the least one, so the bands are taken not to be inverted by it."]}, "run_times": {"this_property": ["HSE06 single point with band energies (28 atoms, 18 k-points, bands at 8 k-points, spin-polarised): 2.3 min on 16 vCPUs (Intel Xeon)."]}}